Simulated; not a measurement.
{"formula": "Ca2PdPt3Sb4", "space_group": "P-4m2", "property": "optical response and colour of a metal", "method": {"name": "r²SCAN", "program": "dft", "known_error": "In our tests on 21 metals, its reflectance near 633 nm missed the measured one by 4 percentage points in the median, but by 19 to 28 in copper, TiN and AuAl₂, and in an earlier test by 38 in VN."}, "notes": ["The spectrum is that of independent particles, without local fields or spin–orbit coupling. The free electrons' damping isn't calculated, but taken as 0.1 eV. The transitions between bands are smeared by 0.1 eV, and their lifetimes, which would smooth peaks and dips, are left out.", "A reflectance is a flat surface's at normal incidence, and the colour is that of its mirror reflection in daylight. They and ε are means over polarisations. The film is free-standing and has that mean ε, and the sunlight is AM1.5G. The sphere is far smaller than the wavelength, and a value for a range is a mean over photon energy. The dip is the lowest clear local minimum from 390 to 750 nm, and its place is only rough.", "The lowest plasmon is taken as the first energy at which ε₁ rises through zero with an ε₂ under 2, or under 5 if that zero is sharp. The strongest peak of energy loss can lie far higher. Over 8 eV ε₁ often grazes zero, so the plasmon can be many eV wide, and another zero could have counted. Its energy hasn't been tested against measurement."], "structure": {"cell": {"a": 4.597, "c": 10.727}, "sites": [["Ca", "2g", 0, 0.5, 0.2317], ["Pd", "1a", 0, 0, 0], ["Pt", "1b", 0.5, 0.5, 0], ["Pt", "2g", 0, 0.5, 0.6291], ["Sb", "1c", 0.5, 0.5, 0.5], ["Sb", "1d", 0, 0, 0.5], ["Sb", "2g", 0, 0.5, 0.8705]], "relaxed_in": "r²SCAN", "starting_structure": "a calculated one from the Alexandria database"}, "values": {"unscreened_plasma_energy_of_free_electrons_eV": 4.12, "least_unscreened_plasma_energy_over_polarisations_eV": 3.6, "polarisation_of_plasmon_and_onset": "across c", "lowest_plasmon_eV": 13.93, "interband_onset_eV": null, "reflectance_percent": {"450 nm": 37, "550 nm": 42, "633 nm": 56, "650 nm": 58}, "permittivity_at_633_nm": {"ε1": -5.1, "ε2": 9.2}, "dip_in_reflectance": {"wavelength_nm": 490, "reflectance_percent": 34}, "interband_ε2": {"0.5 eV": 63, "0.75 eV": 43, "1 eV": 27, "1.25 eV": 23, "1.5 eV": 19, "2 eV": 8.6, "3 eV": 9.7, "5 eV": 7.7}, "plasmonic_quality_−ε1/ε2_at_633_nm": 0.56, "colour_CIELAB": {"L*": 72, "a*": 10, "b*": 8, "C*": 13}, "sunlight_absorbed_by_an_opaque_piece_percent": 42, "daylight_through_a_10_nm_film_percent": 47, "width_of_hyperbolic_range_eV": 0.0, "absorption_of_a_small_sphere_in_water_um2_per_um3": {"400 to 700 nm": 24, "700 to 1350 nm": 6.3}, "mean_interband_ε2_from_800_to_2500_nm": 33}, "ground_state": {"method": "r²SCAN", "program": "dft", "energy_above_hull_meV_per_atom": 72, "magnetic_order": "none"}, "notes_on_the_results": {"notes": ["The free electrons' plasma energy is 4.12 eV (4.4 across c and 3.6 along c). The plasmon is given for light polarised across c, where the crystal conducts best. That polarisation's ε₁ first rises through zero at 2.25 eV, but with an ε₂ of 7.8 that is too damped to count as a plasmon. The lowest zero that is sharp, or has little loss, is the plasmon at 13.93 eV.", "Up to 8 eV, the mean ε₂ of the transitions between bands has a local peak of 9.8 at 3.0 eV. For light polarised across c, the ε₂ of the transitions between bands is already over 1 at 0.3 eV, the lowest energy that is looked at, so no onset is given. A clear window, in which it stays under 1 just above the plasmon, is looked for only where the plasmon lies under 5 eV.", "Between 0.5 and 5 eV, a small sphere of it in water absorbs with its most prominent peak at 2.32 eV, where its cross-section for each volume is 29 μm² per μm³ and ε is −2.2 + 6.2i for the polarisation that absorbs most. By 5 eV that cross-section has risen further, to 49. The sphere's plasmon needs ε₁ near −3.5 and a small ε₂.", "From 6.63 eV to 7.27 eV, ε₁ is negative for one polarisation and positive for another, and that is the widest of several such stretches. But to count as hyperbolic it has to be larger in size than ε₂ in both, and no such range is 0.05 eV wide. Within that stretch it comes nearest at 6.82 eV, where ε is −0.93 + 5.6i across c and 0.84 + 5.0i along c."]}, "run_times": {"this_property": ["r²SCAN single point with independent-particle optics (10 atoms, 256 k-points, 128-point k-mesh for the optics, 172 bands, k·p interpolation between the k-points): 2.8 min on 4 vCPUs (AMD EPYC)."]}}